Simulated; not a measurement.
{"formula": "Sc4C3", "space_group": "I-43d", "property": "point defect", "of": {"defect": "P on C's site"}, "method": {"name": "HSE06 supercell at one k-point, with the atoms held where r²SCAN left them after a search in PBEsol, and corrected for its size", "program": "VASP 6.6.1, with our DFT code for the band gap and the permittivities, and pydefect 0.10.1 for the correction", "known_error": "Twenty donors' levels were 0.13 eV from measured ones on average, but the eight deeper than 0.1 eV were 0.3 off and the worst 1.2."}, "notes": ["Charges from +1 to −1 were calculated, in a supercell of 56 atoms whose images lie 10.2 Å apart. There, at one mean-value k-point, away from Γ, VASP relaxed eight defect structures with PBEsol, and then, with r²SCAN, the best at each charge that the defect held. A relaxation stops, often at its first step in the second functional, once it is predicted to gain under 4 meV more in the first or 8 meV in the second, and that gain is counted. One that runs out of steps may have up to 50 meV left. The size correction (after Kumagai and Oba) uses a static permittivity of 52.", "A DX centre isn't ruled out, since the search has missed that deep state of charge −1 in other such donors. Only the nearest neighbours are listed, so longer bonds may be left out.", "A shallow level's depth isn't the hybrid's own, since the model takes its mass and permittivity from the study in r²SCAN.", "The remaining notes are on the crystal's structure and ground state.", "In an intermetallic compound, boride, carbide or silicide of a transition metal, the gap in r²SCAN can be too wide as well as too narrow."], "caution": "Some of these results are doubtful; see the notes after them.", "structure": {"cell": {"a": 7.203}, "sites": [["Sc", "16c", 0.0491, 0.0491, 0.0491], ["C", "12a", 0.375, 0, 0.25]], "relaxed_in": "r²SCAN", "starting_structure": "a calculated one from the Materials Project"}, "values": {"host_band_gap_eV": 1.01, "stable_charges": [1, 0], "further_charges_may_be_stable": true, "transition_levels": [{"charges": "+1/0", "above_valence_band_eV": 1.01, "below_conduction_band_eV": 0.0, "kind": "shallow donor"}]}, "ground_state": {"method": "r²SCAN", "program": "our DFT code", "energy_above_hull_meV_per_atom": 0, "magnetic_order": "none"}, "notes_on_the_results": {"notes": ["VASP then ran HSE06 on two of the defect's structures and on the perfect cell, with the atoms held. Those are the states that were stable in r²SCAN or might become so, and the hybrid hasn't tested any other charge. The valence-band top is the perfect cell's highest level, moved by r²SCAN's step from its k-point to the true top, and the gap of 1.0 eV is HSE06's by our DFT code.", "As the Fermi level rises through the gap, the defect's charge goes from +1 to 0. (+1/0) is shallow: no deeper state of its electron was found, and a hydrogen-like model with a calculated band mass of 0.38 free-electron masses binds it by under 0.01 eV. No negative state was found to be stable in the gap.", "Counting from the valence-band top, the study from r²SCAN's energies, in the same gap, has (+1/0) shallow, under 0.01 eV from the conduction-band bottom by a hydrogen-like model.", "At a charge of +1, it has 8 Sc at 2.48 to 2.79 Å, where C had 8 Sc at 2.25 to 2.78 Å.", "In HSE06 some of the charge is in a band at a charge of 0, so that state is left out.", "These further numbers aren't settled. A state at a charge of 0 isn't counted, since some of the charge is in a band. If it is counted, then by HSE06's own states, at +1 and 0, (+1/0) lies 0.00 eV below the conduction-band bottom. The energy of so spread an electron depends on the cell. At its one k-point, the perfect crystal's lowest empty level lies 0.44 eV above the conduction-band bottom, and the electron gains up to 0.18 eV by exchange with itself."]}, "run_times": {"this_property": ["Our DFT code, r²SCAN single point (14 atoms, 4×4×4 k-mesh): 8 s on 4 vCPUs (AMD EPYC).", "Our DFT code, HSE06 single point with band energies (14 atoms, 5×5×5 k-mesh, bands at 2 k-points): 63 s on 16 vCPUs (AMD EPYC).", "Our DFT code, r²SCAN single point with band energies (14 atoms, 5×5×5 k-mesh, bands at 4 k-points): 8 s on 4 vCPUs (AMD EPYC).", "Our DFT code, r²SCAN DFPT Γ-point phonons, permittivity and Born charges with their ground state (14 atoms, 6×6×6 k-mesh, 10×10×10 k-mesh for the density and further k-points of its own for the field's response): 57 s on 16 vCPUs (AMD EPYC).", "pydefect, finite-size charge corrections, 8 runs: 2 s each on 4 vCPUs, summing to 16 s.", "Its runs, timed or not, include those on the perfect crystal, and the semilocal search for the defect's structures."]}}